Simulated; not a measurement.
{"molecule": "CHF2CF2", "what": "The cross section and rate for the ionisation of 1,1,2,2-tetrafluoroethyl radical by electrons, with its polarisability, in the gas", "formula": "C2HF4", "smiles": "F[C](F)C(F)F", "about": "Each species is calculated as one molecule in vacuum, in its lowest form found. Molecules are chosen to fill series, and some have never been made.", "series": ["The ions of fluoroethyl radicals, in the gas"], "method": {"structure": "The lowest form found of the neutral, a doublet, from starts that the learned potential OrbMol-v2 proposed. It was relaxed in ωB97X-D3(BJ), in PySCF.", "cross_section": "The binary-encounter-Bethe (BEB) model of Kim and Rudd (Phys. Rev. A 50, 3954), a formula with no fitted constant, on the binding and kinetic energies of Hartree–Fock orbitals from PySCF 2.15.1. Those are in def2-TZVP. The level with the largest share (99%) of the orbital that ωB97X-D3(BJ)'s ion lacks is moved to ωB97M-V's vertical ionisation energy, as is any that lies above that, and the others keep Hartree–Fock's energies, which are often too deep. The rates depend strongly on those levels, so they're rougher than the peak. It's the total over all the ions that a collision gives, but leaves out excitation followed by autoionisation. Orbitals of like energies are listed together.", "on_G₀W₀'s_levels": "The same sum, on ωB97X-D3(BJ)'s orbitals in that basis, with their binding energies from PySCF's G₀W₀ (density-fitted, by analytic continuation), and with no level moved. Each estimates a band of the photoelectron spectrum, without spin–orbit coupling, though beyond about 20 eV a real band often breaks up into satellites. Levels that DFT puts deeper than 40 eV only keep DFT's energies, and are marked so. A level's make-up is Löwdin's, in the free atoms' orbitals. Each spin has levels of its own, which only roughly stand for the ion's multiplets.", "dipole_and_polarisability": "ωB97M-V without its VV10 term, in PySCF, with all electrons in x2c-TZVPPall and diffuse functions. The polarisability is the electronic part alone, from the dipole in small static fields."}, "checks_against_measurements": ["On 13 measured peak cross sections of main-group molecules (etchants, CO2 and halides of Si, Ga, Ge and Sn), BEB on Hartree–Fock's levels is off by a mean of 1.54 Å² (20.6%), and it misses the limits that were set beforehand (20% in values, 50% in their differences, and 85% of those with the right sign). Its mean signed error is -9.8%, and its largest is 3.71 Å². Its differences between related molecules are 38% off, and 10 of the 11 that are clearly not zero have the right sign. On those 13, BEB on G₀W₀'s levels is off by 22.7%, and misses the limits too. On 7 more (alcohols, oxides of nitrogen and C2H2), which are too few to judge, the two are off by 12.5% and 20.6%, or 16.1% and 19.5% with a rough value for SiMe4.", "The rates, and the cross sections away from the peak, aren't checked.", "On 240 measured photoelectron bands up to 20 eV, of 50 small closed-shell molecules with no metal (matched in order), G₀W₀ is off by a mean of 0.24 eV (1.6%) and at most 1.0 eV, which passes the limit of 3% that was set beforehand. On 58 measured first bands of closed shells, many with heavy atoms, G₀W₀ is off by a mean of 0.15 eV (1.3%) and at most 0.5 eV, which passes the limit of 3% that was set beforehand. Radicals' aren't checked.", "On 16 measured polarisabilities (of hydrides, halides, three metallocenes and OsO4), ωB97M-V is off by a mean of 0.31 Å³ (3.6%), which passes the limit of 6% that was set beforehand, as do its trends. It had no case like this one, so this counts as unchecked."], "vertical_ionisation_energy_eV": {"ωB97M-V": 10.14, "PBE0-D3(BJ)": 10.34, "r²SCAN-D4": 10.19, "B2GP-PLYP-D3(BJ)": 10.31, "CCSD(T)": 10.26}, "Hartree–Fock_orbitals_[binding_eV,kinetic_eV,electrons]": [[12.3, 65.2, 1, "moved to the ionisation energy"], [15.4, 68.6, 1], [15.7, 68.4, 1], [17.5, 79.0, 2], [17.9, 91.8, 2], [18.5, 90.7, 3], [18.8, 87.9, 2], [19.7, 85.6, 3], [20.1, 77.8, 1], [21.3, 75.3, 4], [22.5, 68.9, 4], [22.9, 62.0, 1], [24.9, 75.4, 1], [25.4, 74.4, 1], [28.5, 61.7, 1], [29.4, 62.3, 1], [44.4, 105.4, 3], [45.6, 99.6, 3], [46.7, 94.6, 2], [311.3, 436.2, 4], [716.9, 1013.4, 8]], "BEB_cross_section_Å²": {"12 eV": 0.075, "15 eV": 0.194, "20 eV": 0.624, "30 eV": 2.55, "50 eV": 5.08, "70 eV": 6.26, "100 eV": 6.87, "200 eV": 6.46, "500 eV": 4.33, "1000 eV": 2.78}, "its_peak": {"eV": 120, "Å²": 6.94}, "BEB_rate_coefficient_for_Maxwellian_electrons_m³_per_s": {"kT = 2 eV": {"value": 3.8e-17, "with_the_methods'_highest_and_lowest_ionisation_energies": [3.4e-17, 3.8e-17]}, "kT = 3 eV": {"value": 3.5e-16, "with_the_methods'_highest_and_lowest_ionisation_energies": [3.3e-16, 3.5e-16]}, "kT = 5 eV": {"value": 3.2e-15, "with_the_methods'_highest_and_lowest_ionisation_energies": [3.1e-15, 3.2e-15]}, "kT = 10 eV": {"value": 2.5e-14, "with_the_methods'_highest_and_lowest_ionisation_energies": [2.5e-14, 2.5e-14]}}, "on_G₀W₀'s_levels": {"G₀W₀_levels_[binding_eV,kinetic_eV,electrons,make-up]": [[10.4, 67.2, 1, "54% C 2p, 33% F 2p"], [14.1, 75.0, 2, "62% F 2p"], [15.7, 83.3, 1, "85% F 2p"], [15.7, 90.2, 3, "95% F 2p"], [16.4, 90.7, 5, "99% F 2p"], [17.3, 86.9, 2, "96% F 2p"], [17.5, 84.0, 1, "95% F 2p"], [18.2, 74.8, 1, "84% F 2p"], [18.9, 75.8, 1, "79% F 2p"], [19.5, 72.8, 3, "70% F 2p"], [20.2, 68.8, 2, "64% F 2p, 26% C 2p"], [20.6, 67.0, 3, "61% F 2p, 27% C 2p"], [22.8, 77.6, 2, "58% F 2p"], [25.8, 64.3, 2, "36% C 2s, 22% F 2p"], [38.2, 106.0, 2, "83% F 2s"], [39.1, 106.1, 2, "82% F 2s"], [40.1, 94.7, 3, "73% F 2s"], [40.8, 93.7, 1, "72% F 2s"], [284.8, 435.7, 4, "100% C 1s", "DFT's"], [675.1, 1012.8, 8, "100% F 1s", "DFT's"]], "BEB_cross_section_Å²": {"12 eV": 0.0569, "15 eV": 0.197, "20 eV": 1.03, "30 eV": 3.46, "50 eV": 6.29, "70 eV": 7.53, "100 eV": 8.12, "200 eV": 7.47, "500 eV": 4.95, "1000 eV": 3.16}, "its_peak": {"eV": 113, "Å²": 8.16}, "BEB_rate_coefficient_for_Maxwellian_electrons_m³_per_s": {"kT = 2 eV": 4e-17, "kT = 3 eV": 4.5e-16, "kT = 5 eV": 4.3e-15, "kT = 10 eV": 3.3e-14}, "agreement": "Its first level, at 10.44 eV, is 3% above ωB97M-V's vertical ionisation energy. Its peak is 17% above that on Hartree–Fock's levels, and its rate at kT = 3 eV is 28% above theirs."}, "in_ωB97M-V": {"dipole_moment_D": 1.59, "mean_polarisability_Å³": 4.53}, "atoms_in_ωB97X-D3(BJ)_Å": "F 0.000 0.000 0.000; C -0.668 1.102 -0.313; F -0.141 2.169 0.259; C -2.167 0.966 -0.194; F -2.539 0.941 1.118; F -2.759 2.038 -0.769; H -2.515 0.048 -0.673", "run_times": ["ωB97X-D3(BJ) relaxations of a neutral species, with its vibrations, and its single points in four functionals and with spin–orbit coupling, and its ions at that structure, its Hartree–Fock orbitals and its dipole in small fields, in PySCF (7 atoms): 520 s on 4 vCPUs (AMD EPYC).", "ωB97X-D3(BJ) single points of a neutral and its cation, with the neutral's Hartree–Fock orbitals and G0W0 levels, in PySCF (7 atoms): 37 s on 4 vCPUs (AMD EPYC)."]}